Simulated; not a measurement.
{"formula": "C12H13Br2N3Pd", "space_group": "P-1", "property": "Bader charges", "method": {"name": "r²SCAN+rVV10, with Bader's analysis of the density", "program": "our DFT code", "known_error": "In our tests on over 100 crystals, our DFT code's and VASP's mean charges of an element differed by 0.01 e in the median, and by about 0.3 e at most, in perchlorates, where our DFT code's match a calculation with all the electrons."}, "notes": ["Sites are numbered by element in the order of the structure's list, and are given only where an element's atoms differ by 0.05 e or more.", "A Bader charge is not an oxidation state: in a salt it's usually smaller, and in an alloy it also counts how the atoms share the space.", "Our own script averages the atoms' charges, and gives any maximum of the density on a bond between two like atoms of a non-metal or metalloid to those atoms.", "The remaining notes are on the crystal's structure and ground state.", "In a crystal of molecules, the gap in r²SCAN+rVV10 was typically 35 to 45% narrower than by G₀W₀ in our tests."], "structure": {"cell": {"a": 7.676, "b": 9.176, "c": 9.872, "alpha": 81.61, "beta": 78.13, "gamma": 86.04}, "sites": [["N", "2i", 0.0815, 0.2932, 0.2052], ["N", "2i", 0.2551, 0.2517, 0.0141], ["N", "2i", 0.3842, 0.4316, 0.8471], ["H", "2i", 0.0128, 0.0685, 0.2835], ["H", "2i", 0.0543, 0.6406, 0.4558], ["H", "2i", 0.0392, 0.5223, 0.7116], ["H", "2i", 0.1631, 0.6832, 0.6665], ["H", "2i", 0.2353, 0.0135, 0.038], ["H", "2i", 0.2268, 0.2404, 0.573], ["H", "2i", 0.2191, 0.8876, 0.4222], ["H", "2i", 0.2887, 0.2232, 0.3836], ["H", "2i", 0.3548, 0.5781, 0.4676], ["H", "2i", 0.3798, 0.8499, 0.5284], ["H", "2i", 0.4238, 0.0652, 0.838], ["H", "2i", 0.4129, 0.9917, 0.383], ["H", "2i", 0.5001, 0.4062, 0.3042], ["Pd", "2i", 0.2515, 0.5608, 0.9925], ["C", "2i", 0.0295, 0.6414, 0.6796], ["C", "2i", 0.0372, 0.3251, 0.4538], ["C", "2i", 0.0893, 0.1421, 0.2014], ["C", "2i", 0.1824, 0.363, 0.0893], ["C", "2i", 0.1926, 0.2593, 0.4705], ["C", "2i", 0.1985, 0.1152, 0.0813], ["C", "2i", 0.3643, 0.2862, 0.8846], ["C", "2i", 0.3625, 0.8821, 0.4206], ["C", "2i", 0.4437, 0.1812, 0.8019], ["C", "2i", 0.434, 0.6216, 0.3678], ["C", "2i", 0.4526, 0.773, 0.3282], ["C", "2i", 0.4852, 0.4761, 0.7217], ["Br", "2i", 0.0881, 0.7112, 0.1651], ["Br", "2i", 0.3616, 0.7938, 0.8438]], "relaxed_in": "r²SCAN+rVV10", "starting_structure": "a measured one from the Crystallography Open Database"}, "values": {"mean_charges_e": {"N": -1.33, "H": 0.08, "Pd": 0.59, "C": 0.28, "Br": -0.52}, "charges_of_unlike_sites_e": {"N1": -1.33, "N2": -1.39, "N3": -1.27, "H1": 0.12, "H2": 0.07, "H3": 0.12, "H4": 0.06, "H5": 0.17, "H6": 0.06, "H7": 0.05, "H8": 0.05, "H9": 0.06, "H10": 0.04, "H11": 0.11, "H12": 0.04, "H13": 0.12, "C1": 0.32, "C2": -0.1, "C3": 0.39, "C4": 0.95, "C5": -0.08, "C6": 0.39, "C7": 0.98, "C8": -0.03, "C9": 0.03, "C10": 0.0, "C11": 0.02, "C12": 0.49, "Br1": -0.49, "Br2": -0.56}, "mean_basin_volumes_Å3": {"N": 11.0, "H": 6.2, "Pd": 19.6, "C": 10.4, "Br": 36.3}}, "ground_state": {"method": "r²SCAN+rVV10", "program": "our DFT code", "energy_above_hull_meV_per_atom": 235, "magnetic_order": "none"}, "run_times": {"this_property": ["Our DFT code, r²SCAN+rVV10 single point with Bader charges (62 atoms, 60 k-points): 65 s on 16 vCPUs (Intel Xeon)."]}}